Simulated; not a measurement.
{"property": "XPS core-level shifts at a defect", "host": "4H-SiC", "formula": "SiC", "space_group": "P6_3mc", "defect": "As on a site of Si next to an interstitial O", "symbol": "As_Si–O_i(-1)", "charge": -1, "series": ["Core-level shifts of As in 4H-SiC", "Core-level shifts of O in 4H-SiC", "Core-level shifts of the host's atoms around a guest on a site of Si next to an interstitial O in 4H-SiC"], "method": "Every value is calculated by DFT, and not measured, in the plane-wave PAW program VASP 6.6.1. The cell has 160 sites, on a lattice from r²SCAN in our DFT code, with one mean-value k-point, a cutoff of 410 eV and the PAW files As_GW, C, O and Si_GW. The start is the lowest state of this charge in an earlier search of many sites, shapes and spins, in r²SCAN and HSE06. Its relaxation is in the meta-GGA r²SCAN, as a closed shell. That state's bonds, charges and core levels are used to choose at most three atoms, within 5.5 Å of the defect. On that structure, r²SCAN, the screened hybrid HSE06 and the GGA PBEsol give each one's binding energy as the difference of two total energies (ΔSCF), without and with a whole core hole. Its electron leaves the cell, the valence electrons relax, and the atoms and the other core electrons are held. The hole has no spin, and there is no spin–orbit coupling. Such an energy holds a constant of the PAW file, so only its shift is given, from a reference in the same supercell. Our own code aligns each cell with the perfect one by its far atoms' core levels, and takes out the potential of a charged defect's images, as Kumagai and Oba's point charges (Phys. Rev. B 89, 195205) in the crystal's calculated static permittivity. Bader charges are from critic2, with the smooth valence density summed in the whole density's basins, so they can differ from all-electron ones. The warm-ups start from neutral atoms' density, which in a charged cell draws a harmless warning from VASP's mixer (BRMIX).", "definitions": "A positive shift is to a higher binding energy. It's that between two peaks of one sample, with one Fermi level, in the limit of few defects. A defect that moves the Fermi level also moves all the peaks together, which isn't counted. A charged defect's own potential is counted, with no screening by free carriers or by a nearby defect of the other sign. The initial-state part is from the Kohn–Sham core level in the ground state, and the screening part is the rest, which is negative where the electrons screen the hole better than at the reference. The final state is the one that an SCF with a closed shell reached, and there are no satellites, widths or intensities. Few atoms lie beside a dilute defect, so a shift doesn't show that its peak could be seen. A small v is a vacancy.", "lab_check": "This method missed its lab check, whose mark was a mean miss of 25%. On 36 shifts of a host's atom with one or two known bonds changed, r²SCAN's mean miss was 0.63 eV, or 56% of the measured shifts' mean size (59% in HSE06 and 52% in PBEsol). Of the 34 that were measured at 0.3 eV or more, it gave 33 the right sign and 1 almost no shift, but it gave the smaller shift of Si–H in silicon the wrong sign. All are lines of O, C, Si, Ge or As, so no metal's line was checked, and none was measured at a lone defect in a bulk crystal. They are of the same bond at a surface, at an interface or in a film, where its strain, screening and charge differ. Our shift was too large in 13 of the 14 where our defect was charged (mostly O–H), and too small in 15 of the 22 where it was neutral. On 6 shifts between two forms of a guest, mostly in heavily doped or implanted samples, r²SCAN's mean miss was 2.55 eV (89%), with every sign right. Most of that miss is from two shifts in SiO₂ between forms of opposite charge, which it made about 2.5 times too large.", "known_error": "In our tests in r²SCAN, a cell about twice as large moved 35 shifts at 16 charged defects by a mean 0.02 eV (1.5% of their mean size) and at most 0.08, and 12 shifts at 6 neutral ones by a mean 0.04 eV (6%) and at most 0.15, at a deep defect in silicon. A cutoff of 600 eV with harder PAW files for the light elements moved 20 shifts by a mean 0.01 eV (0.7%). Like atoms' core levels in the perfect cells differ by up to 0.04 eV, and mostly by under 0.01, so a shift of under 0.1 eV means little. Searching 61 defects again, with three times the random moves, found a lower state at 7 of their 183 stable charges (4%).", "notes": ["This PAW file for As freezes the shallow 3d shell that holds the hole, which can put its shifts off, above all beside O or F. "], "lines": [{"line": "As 3d", "atom": "As1", "which": "the defect's own As", "neighbours_in_r²SCAN": "4 C at 1.94 Å", "Bader_charge_in_r²SCAN_e": 1.29, "against": "the line of As_Si(+1) in the same crystal", "shift_eV": {"r²SCAN": -0.82, "HSE06": -0.82, "PBEsol": -0.79}, "agreement_between_methods": "The three methods agree on the sign. They span 0.03 eV, or 4% of their mean size.", "parts_in_r²SCAN_eV": {"initial_state": -0.79, "screening": -0.03}, "alignment_and_images_included_in_r²SCAN_eV": -0.62, "reference_sites_in_r²SCAN": [{"neighbours": "4 C at 1.92 Å", "Bader_charge_e": 1.34}]}, {"line": "O 1s", "atom": "O2", "which": "the defect's own O", "neighbours_in_r²SCAN": "3 Si at 1.73 to 1.74 Å", "Bader_charge_in_r²SCAN_e": -1.7, "against": "the line of O_C(+2) in the same crystal", "shift_eV": {"r²SCAN": -5.0, "HSE06": -5.03, "PBEsol": -4.66}, "agreement_between_methods": "The three methods agree on the sign. They span 0.37 eV, or 8% of their mean size.", "parts_in_r²SCAN_eV": {"initial_state": -5.87, "screening": 0.87}, "alignment_and_images_included_in_r²SCAN_eV": -0.94, "reference_sites_in_r²SCAN": [{"neighbours": "4 Si at 2.00 to 2.02 Å", "Bader_charge_e": -1.66}]}, {"line": "C 1s", "atom": "C8", "which": "the C whose bonds the defect changes most, or one of several such, which is on or near a site of its own, 1.9 Å from the nearest part of the defect", "neighbours_in_r²SCAN": "3 Si at 1.84 to 1.97 Å, 1 As at 1.94 Å and 1 O at 2.35 Å", "Bader_charge_in_r²SCAN_e": -2.17, "against": "the line of C on the same kind of site in the perfect crystal", "shift_eV": {"r²SCAN": 0.01, "HSE06": 0.03, "PBEsol": 0.01}, "shift_from_the_mean_line_of_all_its_sites_eV": {"r²SCAN": -0.02, "HSE06": 0.0, "PBEsol": -0.01}, "agreement_between_methods": "The three methods agree that it's within 0.1 eV of zero. They span 0.02 eV.", "parts_in_r²SCAN_eV": {"initial_state": 0.19, "screening": -0.18}, "alignment_and_images_included_in_r²SCAN_eV": -0.27, "reference_sites_in_r²SCAN": [{"is_this_atom's": true, "share": 0.5, "neighbours": "4 Si at 1.88 to 1.90 Å", "Bader_charge_e": -2.73, "shift_from_the_mean_eV": -0.03}, {"share": 0.5, "neighbours": "4 Si at 1.89 Å", "Bader_charge_e": -2.73, "shift_from_the_mean_eV": 0.03}]}], "structure_in_r²SCAN": {"shape": "One As lies on a 4-fold site of Si, with 4 C at 1.94 Å. One O lies between the sites, with 3 Si at 1.73 to 1.74 Å. Those two atoms are 2.66 Å apart. The site of Si that holds As is of kind 1 of 2, which has 4 C at 1.88 to 1.89 Å in the perfect crystal.", "largest_force_eV_per_Å": 0.02, "triplet_above_the_closed_shell_at_this_structure_and_k_point_eV": 2.81, "nearest_and_most_shifted_atoms": {"columns": "atom, x, y and z (Å from the defect's middle), Bader charge (e), and initial-state shift (eV; As 3d, C 1s, O 1s and Si 2p) from its own site in the perfect crystal, or for one of the defect's own atoms from its reference", "rows": ["As1 0.001 0.876 1.004 +1.29 -0.79", "O2 0.000 -0.876 -1.004 -1.70 -5.87", "Si3 -1.436 -0.070 -1.529 +2.79 -0.51", "Si4 1.436 -0.070 -1.527 +2.79 -0.51", "Si5 0.001 -2.543 -1.499 +2.79 -0.59", "C6 0.002 0.891 2.941 -2.28 +0.58", "C7 0.001 2.703 0.357 -2.26 +0.54", "C8 1.640 0.014 0.426 -2.17 +0.19", "C9 -1.638 0.011 0.424 -2.17 +0.18", "C10 0.002 1.033 -2.246 -2.70 -1.13", "C11 1.663 -1.853 -2.241 -2.71 -1.22", "C12 -1.662 -1.855 -2.246 -2.70 -1.21", "C13 0.001 -2.743 0.439 -2.68 -0.66", "Si14 -1.538 -1.810 1.007 +2.72 -0.26", "Si15 1.541 -1.808 1.008 +2.72 -0.25", "Si16 0.002 -0.919 3.537 +2.72 -0.08", "Si17 3.109 -2.686 -1.546 +2.75 -0.62", "Si18 -3.110 -2.688 -1.549 +2.75 -0.63", "C19 -3.060 0.875 -2.145 -2.71 -0.60", "C20 0.003 -4.423 -2.139 -2.71 -0.64"]}, "references": {"As_Si(+1)": "One As lies on a 4-fold site of Si, with 4 C at 1.92 Å. The site of Si that holds As is of kind 1 of 2, which has 4 C at 1.88 to 1.89 Å in the perfect crystal.", "O_C(+2)": "One O lies on a 4-fold site of C, with 4 Si at 2.00 to 2.02 Å. The site of C that holds O is of kind 1 of 2, which has 4 Si at 1.88 to 1.90 Å in the perfect crystal."}, "primitive_cell_Å": ["3.0779 0.0000 0.0000", "-1.5390 2.6655 0.0000", "0.0000 0.0000 10.0772"], "supercell_matrix": [[0, 4, 0], [2, -1, -1], [-5, -2, 0]], "nearest_image_Å": 12.3}, "run_times": ["r²SCAN relaxation in VASP, with core levels and a triplet's single point, 3 runs (160 to 161 atoms): 299 to 726 s each on 16 vCPUs (AMD EPYC, Intel Xeon).", "r²SCAN relaxation of the perfect cell in VASP, with core levels and Bader charges (160 atoms): 369 s on 16 vCPUs (AMD EPYC).", "r²SCAN single point in VASP, and its Bader charges in critic2, 4 runs (160 to 161 atoms): 228 to 310 s each on 16 vCPUs (AMD EPYC).", "r²SCAN single points without a core hole and with each, in VASP, from a semilocal warm-up, 4 runs (160 to 161 atoms): 382 to 752 s each on 16 vCPUs (AMD EPYC).", "HSE06 single point without a core hole, in VASP, from a semilocal warm-up, 4 runs (160 to 161 atoms): 331 to 713 s each on 16 vCPUs (AMD EPYC, Intel Xeon).", "HSE06 single point with a core hole, in VASP, from a semilocal warm-up, 7 runs (160 to 161 atoms): 449 to 757 s each on 16 vCPUs (AMD EPYC, Intel Xeon).", "PBEsol single points without a core hole and with each, in VASP, from a semilocal warm-up, 4 runs (160 to 161 atoms): 113 to 450 s each on 16 vCPUs (AMD EPYC, Intel Xeon).", "PBEsol single point without a core hole, in VASP, from a semilocal warm-up (160 atoms): 72 s on 16 vCPUs (AMD EPYC)."]}